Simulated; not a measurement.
{"series": "Capture at the levels of Ga_In–Mo_In in bixbyite In₂O₃", "what_changes": "the charge", "about": "These values are gathered from the members' own records, and the series may have further members that aren't given here. A pair of members is compared in the methods that have both. The methods disagree on it if two put it in opposite orders, each by more than any stated margin, and it's otherwise too close to tell if one is within that margin. Signs are counted likewise. A percentage is null where the mean size is within the margin. Agreement between methods doesn't show that they're right.", "quantities": [{"quantity": "the level above the valence band, in eV", "methods_and_checks": ["DFT, in supercells of 120 to 224 sites, with the screened hybrid HSE06, r²SCAN with 1/ε∞ of exact exchange (DD-r²SCAN), the middle-range hybrid HISS and plain r²SCAN. Each has its own band edges and its own curves, along the line between the two charges' minima. A small v is a vacancy. HSE06's levels passed their lab check, missing 55 measured ones, mostly in Si, Ge and GaN, by 0.13 eV on average (10% of the gap), while HISS's and r²SCAN's failed it. HSE06's differences within a host missed by 0.14 eV, nearly their own mean size, its only three in oxides were about 0.4 eV too shallow, and no gate oxide or silicon nitride was checked."], "members": [{"member": "(+3/+2)", "note": "It lies on site 2 of In's 2 kinds (6 O at a mean 2.19 Å in the crystal) and site 2 of In's 2 kinds (6 O at a mean 2.19 Å in the crystal).", "HSE06": 1.66, "DD-r²SCAN": 1.97, "HISS": 1.86, "r²SCAN": 1.11}, {"member": "(+2/+1)", "note": "It lies on site 1 of In's 2 kinds (6 O at a mean 2.18 Å in the crystal) and site 2 of In's 2 kinds (6 O at a mean 2.19 Å in the crystal). Its own record has further notes. It's outside the gap in r²SCAN.", "HSE06": 2.44, "DD-r²SCAN": 2.76, "HISS": 2.74, "r²SCAN": 1.81}], "agreement": {"margin": 0.03, "all methods": {"on_each_member's_sign": {"disagree": 0}, "on_each_pair's_order": {"disagree": 0}}, "DD-r²SCAN against HSE06": {"on_each_member's_sign": {"disagree": 0}, "on_each_pair's_order": {"disagree": 0}, "mean_difference": 0.315, "mean_absolute_difference_as_percent_of_the_mean_size": 15.4, "mean_absolute_difference_in_changes_between_members_as_percent_of_their_mean_size": 1.3}, "HISS against HSE06": {"on_each_member's_sign": {"disagree": 0}, "on_each_pair's_order": {"disagree": 0}, "mean_difference": 0.25, "mean_absolute_difference_as_percent_of_the_mean_size": 12.2, "mean_absolute_difference_in_changes_between_members_as_percent_of_their_mean_size": 12.8}, "r²SCAN against HSE06": {"on_each_member's_sign": {"disagree": 0}, "on_each_pair's_order": {"disagree": 0}, "mean_difference": -0.59, "mean_absolute_difference_as_percent_of_the_mean_size": 28.8, "mean_absolute_difference_in_changes_between_members_as_percent_of_their_mean_size": 10.3}}}, {"quantity": "the mean of the two charges' relaxation energies, in eV", "methods_and_checks": ["DFT, in supercells of 120 to 224 sites, with the screened hybrid HSE06, r²SCAN with 1/ε∞ of exact exchange (DD-r²SCAN), the middle-range hybrid HISS and plain r²SCAN. Each has its own band edges and its own curves, along the line between the two charges' minima. A small v is a vacancy. These missed their lab check: 20 in HSE06, mostly in GaN, were too large by 0.17 eV on average (53% of their mean), as an offset and not a factor, though changes within a host were good to 28%."], "members": [{"member": "(+3/+2)", "note": "It lies on site 2 of In's 2 kinds (6 O at a mean 2.19 Å in the crystal) and site 2 of In's 2 kinds (6 O at a mean 2.19 Å in the crystal). r²SCAN's rests on an extended curve.", "HSE06": 0.89, "DD-r²SCAN": 0.94, "HISS": 1.02, "r²SCAN": 0.71}, {"member": "(+2/+1)", "note": "It lies on site 1 of In's 2 kinds (6 O at a mean 2.18 Å in the crystal) and site 2 of In's 2 kinds (6 O at a mean 2.19 Å in the crystal). Its own record has further notes. HSE06's, DD-r²SCAN's and r²SCAN's rest on an extended curve.", "HSE06": 1.12, "DD-r²SCAN": 1.19, "HISS": 1.27}]}, {"quantity": "the classical barrier to capturing an electron, in eV, where the level is in the gap and the curves give one under 2.5", "methods_and_checks": ["DFT, in supercells of 120 to 224 sites, with the screened hybrid HSE06, r²SCAN with 1/ε∞ of exact exchange (DD-r²SCAN), the middle-range hybrid HISS and plain r²SCAN. Each has its own band edges and its own curves, along the line between the two charges' minima. A small v is a vacancy. These missed their lab check: half of 16 in HSE06 were 0.12 to 2.3 eV where the measured activation energy is under 0.09, so a high one doesn't show that the real capture is slow."], "members": [{"member": "(+3/+2)", "note": "It lies on site 2 of In's 2 kinds (6 O at a mean 2.19 Å in the crystal) and site 2 of In's 2 kinds (6 O at a mean 2.19 Å in the crystal). HSE06's, DD-r²SCAN's and r²SCAN's rest on an extended curve.", "HSE06": 0.0, "DD-r²SCAN": 0.09, "r²SCAN": 0.01}, {"member": "(+2/+1)", "note": "It lies on site 1 of In's 2 kinds (6 O at a mean 2.18 Å in the crystal) and site 2 of In's 2 kinds (6 O at a mean 2.19 Å in the crystal). Its own record has further notes. HSE06's and DD-r²SCAN's rest on an extended curve.", "DD-r²SCAN": 0.04, "HISS": 0.04}]}, {"quantity": "the classical barrier to capturing a hole, in eV, where the level is in the gap and the curves give one under 2.5", "methods_and_checks": ["DFT, in supercells of 120 to 224 sites, with the screened hybrid HSE06, r²SCAN with 1/ε∞ of exact exchange (DD-r²SCAN), the middle-range hybrid HISS and plain r²SCAN. Each has its own band edges and its own curves, along the line between the two charges' minima. A small v is a vacancy. These missed their lab check: half of 16 in HSE06 were 0.12 to 2.3 eV where the measured activation energy is under 0.09, so a high one doesn't show that the real capture is slow."], "members": [{"member": "(+3/+2)", "note": "It lies on site 2 of In's 2 kinds (6 O at a mean 2.19 Å in the crystal) and site 2 of In's 2 kinds (6 O at a mean 2.19 Å in the crystal).", "r²SCAN": 0.05}, {"member": "(+2/+1)", "note": "It lies on site 1 of In's 2 kinds (6 O at a mean 2.18 Å in the crystal) and site 2 of In's 2 kinds (6 O at a mean 2.19 Å in the crystal). Its own record has further notes. HSE06's, DD-r²SCAN's and HISS's rest on an extended curve."}]}]}